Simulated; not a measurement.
{"formula": "C13H11CdNO7", "space_group": "P-1", "property": "one free layer's structure and bands, and the energy to peel it off the crystal", "method": {"name": "r²SCAN+rVV10, with HSE06 for the gap that is marked so", "program": "dft", "known_error": "In our tests its exfoliation energies lay within the wide scatter of measurements for three crystals and 35% under the one measurement for a fourth, the gaps of 11 monolayers were on average a fifth narrower than tunnelling spectra give on a substrate (which itself narrows them), and the ionisation energies of three dichalcogenides were within 0.15 eV of the usual values on a substrate, so that with the narrow gaps their affinities came out 0.4 to 0.6 eV too large, while wide-gap BN's ionisation energy was 1.5 eV too small. Those tests were all without HSE06."}, "notes": ["The layers touch through hydrogen atoms and may be held by hydrogen bonds, which hold none of the crystals in our tests.", "Here k is in the reciprocal vectors of the layer's cell.", "The layer's values leave out spin–orbit coupling.", "The shortest contact between the crystal's layers is H–O.", "The layer was relaxed with about 14 Å of vacuum between its images, keeping its symmetry, and wasn't tested for distortions or unstable vibrations. Its cell is converged to about 0.3% by its stress, with any steps made between relaxations in fixed cells.", "The space group and the ground state are the bulk crystal's, as are the sizes of the errors in the later notes, though their warnings about the method hold for the layer too.", "The remaining notes are on the crystal's structure and ground state.", "The gap in r²SCAN+rVV10 is typically 20 to 30% too narrow, by our tests."], "caution": "Some of these results are doubtful; see the notes after them.", "values": {"exfoliation_energy_meV_per_Å2": 23.6, "exfoliation_energy_meV_per_atom": 40, "exfoliation_energy_without_relaxing_the_layer_meV_per_Å2": 30.6, "layer_band_gap_eV": 3.02, "layer_gap_is_direct": null, "layer_least_direct_gap_eV": 3.03, "layer_least_direct_gap_at": "a point near k = (0.43, 0.22)", "layer_band_gap_hse06_eV": 3.83, "layer_ionisation_energy_eV": 5.94, "layer_electron_affinity_eV": 2.93, "layer_magnetic_order": "none", "layer_thickness_between_outermost_nuclei_Å": 5.2, "layer_strain_when_freed_percent": {"least": -2.5, "greatest": 1.5}, "layer_spacing_in_the_crystal_Å": 5.46, "shortest_contact_between_layers_Å": 1.82}, "structure": {"free_layer": {"layer_group_in_its_standard_setting": "p-1", "cell": {"a": 7.666, "b": 14.522, "gamma": 94.5}, "columns": ["element", "x", "y", "height_Å"], "atoms": [["N", 0.2585, 0.0278, -0.03], ["N", 0.7415, 0.9722, 0.03], ["H", 0.6652, 0.1073, -2.599], ["H", 0.1486, 0.62, -2.546], ["H", 0.0125, 0.2586, -2.345], ["H", 0.6479, 0.4919, -2.067], ["H", 0.2251, 0.9869, -2.008], ["H", 0.7057, 0.9454, -1.995], ["H", 0.0623, 0.0951, -1.989], ["H", 0.9687, 0.6335, -1.877], ["H", 0.2417, 0.8201, -1.544], ["H", 0.4723, 0.446, -1.509], ["H", 0.5948, 0.825, -1.291], ["H", 0.4052, 0.175, 1.291], ["H", 0.5277, 0.554, 1.509], ["H", 0.7583, 0.1799, 1.544], ["H", 0.0313, 0.3665, 1.877], ["H", 0.9377, 0.9049, 1.989], ["H", 0.2943, 0.0546, 1.995], ["H", 0.7749, 0.0131, 2.008], ["H", 0.3521, 0.5081, 2.067], ["H", 0.9875, 0.7414, 2.345], ["H", 0.8514, 0.38, 2.546], ["H", 0.3348, 0.8927, 2.599], ["Cd", 0.2597, 0.6134, -0.009], ["Cd", 0.7403, 0.3866, 0.009], ["C", 0.689, 0.0886, -1.572], ["C", 0.0989, 0.2394, -1.552], ["C", 0.1285, 0.1473, -1.358], ["C", 0.6439, 0.6481, -1.346], ["C", 0.7093, 0.9994, -1.252], ["C", 0.2447, 0.9616, -1.008], ["C", 0.138, 0.4074, -0.921], ["C", 0.2577, 0.8706, -0.747], ["C", 0.173, 0.3079, -0.708], ["C", 0.7086, 0.1608, -0.588], ["C", 0.6849, 0.8088, -0.509], ["C", 0.7177, 0.7171, -0.329], ["C", 0.2353, 0.1229, -0.31], ["C", 0.7647, 0.8771, 0.31], ["C", 0.2823, 0.2829, 0.329], ["C", 0.315, 0.1912, 0.509], ["C", 0.2914, 0.8392, 0.588], ["C", 0.827, 0.6921, 0.708], ["C", 0.7423, 0.1294, 0.747], ["C", 0.862, 0.5926, 0.921], ["C", 0.7553, 0.0384, 1.008], ["C", 0.2908, 0.0006, 1.252], ["C", 0.3561, 0.3519, 1.346], ["C", 0.8715, 0.8527, 1.358], ["C", 0.9011, 0.7606, 1.552], ["C", 0.311, 0.9114, 1.572], ["O", 0.7532, 0.6056, -1.988], ["O", 0.0955, 0.655, -1.859], ["O", 0.59, 0.4321, -1.792], ["O", 0.4811, 0.6402, -1.524], ["O", 0.9855, 0.4266, -1.178], ["O", 0.698, 0.2433, -0.909], ["O", 0.2693, 0.4657, -0.845], ["O", 0.7307, 0.5343, 0.845], ["O", 0.3019, 0.7567, 0.909], ["O", 0.0145, 0.5734, 1.178], ["O", 0.5189, 0.3598, 1.524], ["O", 0.41, 0.5679, 1.792], ["O", 0.9045, 0.345, 1.859], ["O", 0.2468, 0.3945, 1.988]], "relaxed_in": "r²SCAN+rVV10"}, "bulk_crystal": {"cell": {"a": 7.786, "b": 9.019, "c": 10.158, "alpha": 70.72, "beta": 75.32, "gamma": 66.82}, "sites": [["N", "2i", 0.2232, 0.0467, 0.0218], ["H", "2i", -0.0094, 0.5706, 0.3425], ["H", "2i", 0.0659, 0.6758, 0.0737], ["H", "2i", 0.1123, 0.6711, 0.3453], ["H", "2i", 0.2452, 0.0493, 0.2773], ["H", "2i", 0.2269, 0.2179, 0.8253], ["H", "2i", 0.2303, 0.858, 0.2078], ["H", "2i", 0.2892, 0.4869, 0.9348], ["H", "2i", 0.2997, 0.8215, 0.4814], ["H", "2i", 0.3244, 0.9658, 0.5196], ["H", "2i", 0.4238, 1.0084, 0.6968], ["H", "2i", 0.4227, 0.6307, 0.0943], ["Cd", "2i", 0.3659, 0.356, 0.3932], ["C", "2i", -0.0034, 0.2549, 0.311], ["C", "2i", 0.021, 0.2149, 0.4618], ["C", "2i", 0.0458, 0.6961, 0.9665], ["C", "2i", 0.1012, 0.1702, 0.0948], ["C", "2i", 0.1266, 0.1493, 0.2312], ["C", "2i", 0.158, 0.6145, 0.7468], ["C", "2i", 0.174, 0.5895, 0.8866], ["C", "2i", 0.2751, 0.0867, 0.8793], ["C", "2i", 0.281, 0.8827, 0.0961], ["C", "2i", 0.2993, 0.4969, 0.6629], ["C", "2i", 0.3841, 0.9679, 0.8094], ["C", "2i", 0.3887, 0.7591, 0.0318], ["C", "2i", 0.4484, 0.7948, 0.883], ["O", "2i", 0.1192, 0.7931, 0.4454], ["O", "2i", 0.1156, 0.584, 0.3059], ["O", "2i", 0.1825, 0.1865, 0.4898], ["O", "2i", 0.2313, 0.4342, 0.602], ["O", "2i", 0.3949, 0.8572, 0.4998], ["O", "2i", 0.4494, 0.3223, 0.1749], ["O", "2i", 0.4719, 0.4621, 0.6608]], "relaxed_in": "r²SCAN+rVV10", "starting_structure": "a measured one from the Crystallography Open Database"}}, "ground_state": {"method": "r²SCAN+rVV10", "program": "dft", "energy_above_hull_meV_per_atom": 170, "magnetic_order": "none"}, "notes_on_the_results": {"notes": ["The layer changes its shape when it's freed, with atoms moving by up to 1.5 Å.", "The layer's gap comes out indirect, with its valence top at a point near k = (0.3, 0.22) and its conduction bottom at k = (0.5, −0.5), but by under 0.1 eV, too little for the method to settle.", "In HSE06, by the DFT code, at the same positions and without spin–orbit coupling, the layer's gap is 3.83 eV, direct or nearly so. The crystal's gap in HSE06 is 3.92 eV."]}, "run_times": {"this_property": ["r²SCAN+rVV10 single point, 14 runs (66 atoms): from 12 s (30 k-points) to 20 s (6 k-points, cell with vacuum) on 16 vCPUs (AMD EPYC), summing to 3.4 min.", "r²SCAN+rVV10 relaxation in a fixed cell, 9 runs (66 atoms): from 32 s (6 k-points, cell with vacuum, 8 steps) to 62 s (6 k-points, cell with vacuum, 13 steps) on 16 vCPUs (AMD EPYC), summing to 6.6 min.", "r²SCAN+rVV10 single point with band energies, 2 runs (66 atoms, 6 k-points, cell with vacuum): 78 s (bands at 59 k-points) and 82 s (bands at 60 k-points) on 16 vCPUs (AMD EPYC).", "HSE06 single point with band energies, 2 runs (66 atoms): 35 s (12 k-points, bands at 2 k-points) and 52 s (3 k-points, bands at 3 k-points, cell with vacuum) on 32 vCPUs (AMD EPYC).", "Together these used 4.1 vCPU-hours."]}}